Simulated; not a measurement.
{"formula": "RbBH4", "space_group": "F-43m", "property": "relaxed structure and ground state", "method": {"name": "HSEsol", "program": "dft", "in_general": "The crystal is relaxed with density functional theory in a plane-wave PAW code, using HSEsol, a hybrid of PBEsol with a quarter of exact exchange at short range, with spin. DFT starts from a learned potential's guess (PET-MAD or PET-OMat) where that lies near the starting structure, and from the starting structure too where the guess goes far. A few collinear magnetic orders are tried wherever a moment survives, and the relaxation keeps the starting symmetry unless such an order lowers it. All this is at 0 K, for perfectly ordered crystals, without zero-point energy, spin–orbit coupling, a Hubbard U or long-range dispersion forces. Here r²SCAN relaxes each crystal first and searches its magnetic orders. HSEsol then relaxes it again on a coarser k-mesh, and its energy is corrected to the usual mesh by the change that r²SCAN shows between the two. In HSE06, where we tested it, that leaves an error of about 2 meV per atom in an insulator, and up to 20 in a metal. Where both functionals give a crystal no moments and a gap of over 0.15 eV, and r²SCAN shows that the coarser mesh displaces its structure, that is corrected in the same way.", "caveats": ["HSEsol keeps HSE06's screening length, which HSE06's authors chose partly by its agreement with 13 solids' measured band gaps, and this crystal may have been among them.", "At room temperature it is cubic, with its BH₄ ions oriented at random. This is an ordered cubic model, in which they all have the same orientation."]}, "structure": {"cell": {"a": 6.871}, "sites": [["Rb", "4a", 0, 0, 0], ["B", "4b", 0.5, 0.5, 0.5], ["H", "16e", 0.3969, 0.3969, 0.3969]], "relaxed_in": "HSEsol", "starting_structure": "a calculated one from the Materials Project", "before_relaxation": {"space_group": "F-43m", "cell": {"a": 6.906}, "sites": [["Rb", "4a", 0, 0, 0], ["B", "4b", 0.5, 0.5, 0.5], ["H", "16e", 0.3976, 0.3976, 0.3976]]}}, "values": {"volume_Å3_per_atom": 13.52, "density_g_per_cm3": 2.05, "formation_energy_eV_per_atom": -0.427, "band_gap_eV": 7.17, "least_direct_gap_eV": 7.28, "magnetic_order": "none"}, "notes_on_the_results": {"notes": ["Relaxed RbBH₄: space group F-43m, 6 atoms in the primitive cell, 13.52 Å³ per atom, 2.05 g/cm³", "Neighbours: Rb has 12 H at 2.91 Å. B has 4 H at 1.23 Å. H has 1 B at 1.23 Å and 3 Rb at 2.91 Å.", "Formation energy: −0.427 eV per atom, from bcc Rb (space group Im-3m), α-rhombohedral B (space group R-3m) and H₂ molecules.", "Magnetism: no moments.", "r²SCAN had relaxed the crystal to 13.88 Å³ per atom.", "Band gap (HSEsol): 7.17 eV, indirect, from Γ to X. The least direct gap is 7.28 eV, at X. On this structure r²SCAN's gap is 6.45 eV, and its least direct gap is 6.55 eV."]}, "run_times": {"this_calculation": ["The learned potential PET-MAD, first guess at the structure, which DFT may not use (6 atoms): 17 s on 4 vCPUs (Intel Xeon).", "r²SCAN single point, 4 runs (6 atoms): from 5 s (8×8×8 k-mesh) to 8 s (5×5×5 k-mesh, spin-polarised) on 4 vCPUs (Intel Xeon), summing to 26 s.", "r²SCAN relaxation (6 atoms, 5×5×5 k-mesh, 4 steps): 6 s on 4 vCPUs (Intel Xeon).", "HSEsol relaxation (6 atoms, 4×4×4 k-mesh, 3 steps): 7 s on 16 vCPUs (AMD EPYC).", "r²SCAN single point with band energies, 3 runs (6 atoms, 5×5×5 k-mesh): from 3 s (bands at 12 k-points) to 5 s (bands at 47 k-points) on 4 vCPUs (Intel Xeon), summing to 12 s.", "HSEsol single point (6 atoms, 4×4×4 k-mesh): 4 s on 16 vCPUs (AMD EPYC).", "Together these used 7.0 vCPU-minutes."]}}